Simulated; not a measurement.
{"formula": "Sr19In8N7", "space_group": "Fm-3m", "property": "electron–phonon coupling and superconductivity", "method": {"name": "An attempt at harmonic phonons and their coupling to the electrons by linear response in r²SCAN, without spin–orbit coupling", "program": "dft", "known_error": "In our tests, several metals that have been made had an imaginary phonon in PBEsol, and of the 48 that didn't, three had one in r²SCAN."}, "notes": ["The second relaxation and the linear response have no dispersion forces."], "structure": {"cell": {"a": 15.56}, "sites": [["Sr", "4a", 0, 0, 0], ["Sr", "24e", 0.3335, 0, 0], ["Sr", "48h", 0, 0.165, 0.165], ["In", "32f", 0.3213, 0.3213, 0.3213], ["N", "4b", 0.5, 0.5, 0.5], ["N", "24e", 0.174, 0, 0]], "relaxed_in": "r²SCAN+rVV10", "starting_structure": "a calculated one from the Materials Project"}, "values": {"electron_phonon_coupling_lambda": null, "superconducting_temperature_K": null}, "ground_state": {"method": "r²SCAN+rVV10", "program": "dft", "energy_above_hull_meV_per_atom": 0, "magnetic_order": "none"}, "notes_on_the_results": {"notes": ["No value is given. In r²SCAN it has an imaginary harmonic phonon, of 2.9i meV at Γ. The crystal may distort, or be held by its atoms' own motion, or the functional may be wrong. A mode this small can also come from too few k-points. Over the three modes of that frequency, Sr has 94% of the atoms' mean square displacement. Of the mean square motion between Sr and its nearest neighbours (N), 1% is along the bonds and the rest across them. For the linear response, the crystal was first relaxed again in r²SCAN, where its volume is 1.5% larger."]}, "run_times": {"this_property": ["r²SCAN single point (34 atoms, 2×2×2 k-mesh): 13 s on 4 vCPUs (AMD EPYC).", "r²SCAN single point (34 atoms, 5×5×5 k-mesh): 14 s on 16 vCPUs (AMD EPYC).", "r²SCAN relaxation (34 atoms, 4×4×4 k-mesh, 5 steps): 21 s on 16 vCPUs (AMD EPYC).", "r²SCAN DFPT electron–phonon coupling with its ground state, Boltzmann resistivity and Eliashberg equations, stopped early after an imaginary phonon (34 atoms, 3×3×3 k-mesh, 1×1×1 q-mesh): 1.9 min on 60 vCPUs (Intel Xeon).", "Together these used 2.0 vCPU-hours."]}}